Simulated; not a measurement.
{"formula": "NbVF6", "space_group": "P-1", "property": "Bader charges", "method": {"name": "r²SCAN+U (U = 1 eV on V), with Bader's analysis of the density", "program": "our DFT code", "known_error": "In our tests on over 100 crystals, our DFT code's and VASP's mean charges of an element differed by 0.01 e in the median, and by about 0.3 e at most, in perchlorates, where our DFT code's match a calculation with all the electrons."}, "notes": ["A Bader charge is not an oxidation state: in a salt it's usually smaller, and in an alloy it also counts how the atoms share the space.", "Our own script averages the atoms' charges, and gives any maximum of the density on a bond between two like atoms of a non-metal or metalloid to those atoms.", "The remaining notes are on the crystal's structure and ground state.", "r²SCAN+U can choose the wrong magnetic order, or give one to a crystal that really has none."], "caution": "The crystal's structure or ground state is in some doubt; see the notes after the results.", "values": {"mean_charges_e": {"Nb": 2.7, "V": 1.73, "F": -0.74}, "mean_basin_volumes_Å3": {"Nb": 10.7, "V": 10.0, "F": 15.5}}, "structure": {"cell": {"a": 5.246, "b": 5.26, "c": 5.531, "alpha": 64.7, "beta": 63.33, "gamma": 61.99}, "sites": [["Nb", "1a", 0, 0, 0], ["V", "1h", 0.5, 0.5, 0.5], ["F", "2i", 0.1475, 0.3409, 0.768], ["F", "2i", 0.2276, 0.8491, 0.2682], ["F", "2i", 0.3723, 0.7545, 0.7575]], "relaxed_in": "r²SCAN+U (U = 1 eV on V)", "starting_structure": "a calculated one from the Materials Project"}, "ground_state": {"method": "r²SCAN+U", "program": "our DFT code", "energy_above_hull_meV_per_atom": 5, "magnetic_order": "ferromagnetic"}, "notes_on_the_results": {"notes": ["The remaining notes are on the crystal's structure and ground state.", "The crystal's relaxation began in space group R-3 with 8 atoms in the primitive cell, and didn't keep that symmetry.", "The crystal has moments on Nb, which has no U, and in our tests on such compounds the gap in r²SCAN+U was typically a third of HSE06's."]}, "run_times": {"this_property": ["Our DFT code, r²SCAN+U single point with Bader charges (8 atoms, 7×7×7 k-mesh, spin-polarised): 23 s on 16 vCPUs (AMD EPYC)."]}}